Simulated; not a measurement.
{"formula": "NdScO3", "space_group": "Pnma", "property": "orbital make-up of the electronic states", "method": {"name": "r²SCAN, with Löwdin's projections of the states", "program": "our DFT code", "known_error": "In our tests on 61 crystals, our DFT code and VASP agreed within 0.05 eV on a centre and 1 point on a share nine times in ten, but another choice of orbitals often changes a share by 10 to 60% of itself, and typically moves a centre by 0.1 eV, or by 0.3 for an early metal's d and 0.7 for a metal's p."}, "notes": ["Our DFT code projects the states on free atoms' orbitals, made orthogonal by Löwdin's method, and our own script averages over energy, so counts and shares are approximate.", "A shell's centre is the mean energy of the middle 80% of its filled states, over all its element's atoms, and its marks are the means around their 10% and 90% points. Its count includes its share of the bonds, so a formally empty shell has one too.", "What a shell has below the lowest energy that is counted, as in the 2s bands of N, O and F, is left out, so its count can be short.", "Energies are from the valence-band top, and states are counted down to −12 eV. A shell may have gaps between its marks, so its centre is a mean and needn't be a level. Weight in a distant band can pull a mark far out, and the centre too.", "The shares of the highest filled and the lowest empty state are means over any states that are degenerate with them. Those within 0.3 eV can differ, since a flatter band nearby can outweigh that state.", "The rest of the states lies in shells that aren't named, such as most elements' outer s, or in no orbital, as between the atoms. Most metals' empty p shells aren't projected on, so their neighbours' counts and shares take in part of that weight.", "The d shells of Nd and Sc are wide enough to take in part of the neighbours' states, so their weight in the filled states can be too high.", "The remaining notes are on the crystal's structure and ground state.", "Nd is calculated as trivalent, with its 4f electrons held in the core, so their moment and levels are left out. Its PAW file is pslibrary's, regenerated with an added f projector that was set by agreement with VASP.", "The gap in r²SCAN is usually too narrow, but the 4f levels that are left out, above all Pr's and Tb's, can really lie inside a wide gap, and make the real one narrower still."], "structure": {"cell": {"a": 5.8, "b": 8.019, "c": 5.578}, "sites": [["Nd", "4c", 0.0565, 0.25, 0.4844], ["Sc", "4a", 0, 0, 0], ["O", "4c", 0.4603, 0.25, 0.6081], ["O", "8d", 0.2001, 0.5571, 0.699]], "relaxed_in": "r²SCAN", "starting_structure": "a measured one from the Crystallography Open Database"}, "values": {"filled_shells": {"Nd 5d": {"electrons_per_atom": 1.2, "centre_eV": -2.12, "lower_mark_eV": -3.1, "upper_mark_eV": -0.8}, "Sc 3d": {"electrons_per_atom": 1.2, "centre_eV": -2.14, "lower_mark_eV": -3.1, "upper_mark_eV": -0.9}, "O 2p": {"electrons_per_atom": 4.9, "centre_eV": -1.53, "lower_mark_eV": -2.9, "upper_mark_eV": -0.3}}, "shares_within_0.3_eV_of_the_valence_band_top_percent": {"O 2p": 94, "Nd 5d": 2, "Sc 3d": 1, "the rest": 3}, "shares_within_0.3_eV_of_the_conduction_band_bottom_percent": {"Sc 3d": 67, "Nd 5d": 24, "O 2p": 6, "the rest": 3}, "shares_of_the_highest_filled_state_percent": {"O 2p": 97, "Nd 5d": 1, "the rest": 2}, "shares_of_the_lowest_empty_state_percent": {"Sc 3d": 81, "Nd 5d": 12, "O 2p": 6, "the rest": 1}}, "ground_state": {"method": "r²SCAN", "program": "our DFT code", "energy_above_hull_meV_per_atom": 0, "magnetic_order_without_4f_moments": "none"}, "run_times": {"this_property": ["Our DFT code, r²SCAN single point with density of states (20 atoms, 75 k-points, 700-point k-mesh for the density of states): 25 s on 16 vCPUs (AMD EPYC)."]}}